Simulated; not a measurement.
{"formula": "Mn2Ni2GeSi", "space_group": "Pmc2_1", "property": "orbital make-up of the electronic states", "method": {"name": "r²SCAN, with Löwdin's projections of the states", "program": "our DFT code", "known_error": "In our tests on 61 crystals, our DFT code and VASP agreed within 0.05 eV on a centre and 1 point on a share nine times in ten, but another choice of orbitals often changes a share by 10 to 60% of itself, and typically moves a centre by 0.1 eV, or by 0.3 for an early metal's d and 0.7 for a metal's p."}, "notes": ["Our DFT code projects the states on free atoms' orbitals, made orthogonal by Löwdin's method, and our own script averages over energy, so counts and shares are approximate.", "A shell's centre is the mean energy of the middle 80% of its filled states, over all its element's atoms, and its marks are the means around their 10% and 90% points. Its count includes its share of the bonds, so a formally empty shell has one too.", "Energies are from the Fermi level, and states are counted down to −12 eV, or −17 for Ge 4s, Ge 4p and Si 3p. A shell may have gaps between its marks, so its centre is a mean and needn't be a level. Weight in a distant band can pull a mark far out, and the centre too.", "Densities of states are of both spins, and are converged to about 5%, except beside narrow peaks and in dips. Those at the Fermi level are averaged over about 0.1 eV, so beside a steep edge they take in its tail.", "The rest of the states lies in shells that aren't named, such as most elements' outer s, or in no orbital, as between the atoms. Most metals' empty p shells aren't projected on, so their neighbours' counts and shares take in part of that weight.", "The remaining notes are on the crystal's structure and ground state.", "r²SCAN can give a metal moments that are too large, or that the real one lacks, and can choose the wrong order.", "r²SCAN's large moments on Mn made several metals' volumes over 5% too large in our tests."], "structure": {"cell": {"a": 3.588, "b": 6.96, "c": 6.031}, "sites": [["Mn", "2a", 0, 0.074, 0], ["Mn", "2b", 0.5, 0.4194, 0.0607], ["Ni", "2a", 0, 0.3022, 0.3809], ["Ni", "2b", 0.5, 0.182, 0.6631], ["Ge", "2a", 0, 0.378, 0.7661], ["Si", "2b", 0.5, 0.1207, 0.2892]], "relaxed_in": "r²SCAN", "starting_structure": "a calculated one from the Materials Project"}, "values": {"filled_shells": {"Mn 3d": {"electrons_per_atom": 5.7, "centre_eV": -2.85, "lower_mark_eV": -4.8, "upper_mark_eV": -1.0}, "Ni 3d": {"electrons_per_atom": 8.9, "centre_eV": -2.52, "lower_mark_eV": -4.3, "upper_mark_eV": -1.2}, "Ge 4s": {"electrons_per_atom": 1.5, "centre_eV": -9.91, "lower_mark_eV": -11.5, "upper_mark_eV": -5.2}, "Ge 4p": {"electrons_per_atom": 3.4, "centre_eV": -4.21, "lower_mark_eV": -6.7, "upper_mark_eV": -1.2}, "Si 3p": {"electrons_per_atom": 3.3, "centre_eV": -4.33, "lower_mark_eV": -6.6, "upper_mark_eV": -1.2}}, "states_at_the_fermi_level_per_eV_per_atom": 0.33, "mean_states_per_eV_per_atom_in_ranges_from_the_fermi_level": {"−1.5 to 0 eV": 0.61, "−0.3 to 0 eV": 0.4, "0 to 0.3 eV": 0.25, "0 to 1.5 eV": 0.53}, "shares_at_the_fermi_level_percent": {"Mn 3d": 44, "Ni 3d": 27, "Si 3p": 10, "Ge 4p": 9, "Ge 4s": 1, "the rest": 8}, "states_at_the_fermi_level_per_eV_per_atom_of_its_element": {"Mn 3d": 0.44, "Ni 3d": 0.27, "Ge 4s": 0.024, "Ge 4p": 0.19, "Si 3p": 0.2}}, "ground_state": {"method": "r²SCAN", "program": "our DFT code", "energy_above_hull_meV_per_atom": 10, "magnetic_order": "ferromagnetic"}, "notes_on_the_results": {"notes": ["Within 1.5 eV of the Fermi level the density of states, per eV and atom and averaged over about 0.1 eV, is highest (1.11) at the lower end of that range. Within 1.5 eV of the Fermi level it is lowest (0.23) at +0.15 eV."]}, "run_times": {"this_property": ["Our DFT code, r²SCAN single point with density of states (12 atoms, 300 k-points, 1,980-point k-mesh for the density of states, spin-polarised): 2.5 min on 16 vCPUs (AMD EPYC)."]}}